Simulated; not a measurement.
{"formula": "Sc6PtP2S3", "space_group": "C2/m", "property": "electric field gradients and quadrupole couplings", "method": {"name": "r²SCAN", "program": "dft", "known_error": "In our tests on 74 crystals, 83 quadrupole couplings of various elements lay typically 10% from the measured ones, and within 25% four times in five, though small ones can be far off."}, "notes": ["The gradients are for atoms at rest. Vzz is the tensor's principal value of largest size. A coupling is the size of eQVzz/h, for the isotope's tabulated quadrupole moment Q (Stone, IAEA, INDC(NDS)-0833, 2021). A site's number counts its element's sites in the structure's order.", "Spin–orbit coupling is left out, which can move the gradients at and beside Pt. In our tests it moved some heavy elements' by next to nothing, and Bi's in Bi₂Se₃ by over half."], "caution": "Some of these results are doubtful; see the notes after them.", "values": {"sites": {"Sc1": {"Vzz_1e21_V_per_m2": -1.08, "asymmetry": 0.08, "Vzz_axis": "along its bonds to Pt and S", "isotope": "45Sc", "quadrupole_coupling_size_MHz": 5.75, "highest_NQR_line_MHz": 1.23}, "Sc2": {"Vzz_1e21_V_per_m2": 0.23, "asymmetry": 0.17, "Vzz_axis": "at 38° to its shortest bond (to P)", "isotope": "45Sc", "quadrupole_coupling_size_MHz": 1.22, "highest_NQR_line_MHz": 0.26}, "Sc3": {"Vzz_1e21_V_per_m2": -0.28, "asymmetry": 0.0, "Vzz_axis": "along c", "isotope": "45Sc", "quadrupole_coupling_size_MHz": 1.5, "highest_NQR_line_MHz": 0.322}, "Pt": {"Vzz_1e21_V_per_m2": null}, "P": {"Vzz_1e21_V_per_m2": -0.24, "asymmetry": 0.62}, "S1": {"Vzz_1e21_V_per_m2": 0.91, "asymmetry": 0.8, "isotope": "33S", "quadrupole_coupling_size_MHz": 1.52, "highest_NQR_line_MHz": 0.838}, "S2": {"Vzz_1e21_V_per_m2": -0.85, "asymmetry": 0.43, "isotope": "33S", "quadrupole_coupling_size_MHz": 1.43, "highest_NQR_line_MHz": 0.734}}}, "structure": {"cell": {"a": 16.406, "b": 3.714, "c": 7.54, "beta": 103.86}, "sites": [["Sc", "4i", 0.1688, 0, 0.0894], ["Sc", "4i", 0.1703, 0, 0.5777], ["Sc", "4i", 0.4991, 0, 0.748], ["Pt", "2a", 0, 0, 0], ["P", "4i", 0.3339, 0, 0.6671], ["S", "2c", 0, 0, 0.5], ["S", "4i", 0.3318, 0, 0.1683]], "relaxed_in": "r²SCAN", "starting_structure": "a calculated one from the Alexandria database"}, "ground_state": {"method": "r²SCAN", "program": "dft", "energy_above_hull_meV_per_atom": 70, "magnetic_order": "none"}, "notes_on_the_results": {"notes": ["In 10²¹ V/m², Vzz comes out as −18.2 (asymmetry 0.29) at Pt. That isn't given as a value, since it's what is left of large parts that cancel, on which our codes have disagreed.", "At Sc1, a coarser mesh of k-points changes the gradient by 6%.", "At Sc2, a coarser mesh of k-points changes the gradient by 20%.", "At P, S1 and S2, a coarser mesh of k-points may change the gradient by up to a quarter, or by 0.04 × 10²¹ V/m² where it is small."]}, "run_times": {"this_property": ["r²SCAN single point with electric field gradients, 2 runs (12 atoms): 11 s (450 k-points) and 19 s (972 k-points) on 16 vCPUs (AMD EPYC)."]}}